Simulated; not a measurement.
{"formula": "Mg3Al2Si3O12", "space_group": "Ia-3d", "property": "point defect", "of": {"defect": "Si vacancy"}, "method": {"name": "HSE06 supercell at one k-point, with the atoms held where r²SCAN left them after a search in PBEsol, and corrected for its size", "program": "VASP 6.6.1, with our DFT code for the band gap and the permittivities, and pydefect 0.10.1 for the correction", "known_error": "This sort of defect wasn't checked systematically, but donors' levels deeper than 0.1 eV were 0.3 eV from measured ones on average, and anion vacancies' 0.5 eV; it binds localised holes less deeply than our study in r²SCAN, by up to 2 eV in the widest gaps."}, "notes": ["The remaining notes are on the crystal's structure and ground state.", "The gap in r²SCAN is typically 20 to 30% too narrow, by our tests."], "caution": "Some of these results are doubtful; see the notes after them.", "structure": {"cell": {"a": 11.449}, "sites": [["Mg", "24c", 0.125, 0, 0.25], ["Al", "16a", 0, 0, 0], ["Si", "24d", 0.375, 0, 0.25], ["O", "96h", 0.033, 0.5506, 0.3467]], "relaxed_in": "r²SCAN", "starting_structure": "a measured one from the Crystallography Open Database"}, "values": {"stable_charges": null, "transition_levels": null}, "ground_state": {"method": "r²SCAN", "program": "our DFT code", "energy_above_hull_meV_per_atom": 17, "magnetic_order": "none"}, "notes_on_the_results": {"notes": ["Charges from +4 to −4 were calculated, in a supercell of 80 atoms whose images lie 9.9 Å apart. There, at one mean-value k-point, away from Γ, VASP relaxed 69 defect structures with PBEsol, and then, with r²SCAN, the best at each charge that the defect held. A relaxation stops, often at its first step in the second functional, once it is predicted to gain under 4 meV more in the first or 8 meV in the second, and that gain is counted. One that runs out of steps may have up to 50 meV left. The size correction (after Kumagai and Oba) uses a static permittivity of 13.1.", "VASP then ran HSE06 on ten of the defect's structures and on the perfect cell, with the atoms held. Those are the states that were stable in r²SCAN or might become so, and the hybrid hasn't tested any other charge. The valence-band top is the perfect cell's highest level, moved by r²SCAN's step from its k-point to the true top, and the gap of 7.1 eV is HSE06's by our DFT code.", "Its levels in HSE06 aren't settled, since not every run finished soundly.", "Counting from the valence-band top, the study from r²SCAN's energies, in the same gap, has (+4/+2) at 0.54 eV; (+2/+1) at 1.87 eV; (+1/0) at 2.48 eV; (0/−2) at 3.11 eV; (−2/−3) unsettled at 3.24 eV; (−3/−4) at 4.20 eV. That study's energy at a charge of −3 isn't plain r²SCAN's, whose self-interaction tends to spread a carrier. The trapped hole's energy is taken from its orbital, as calculated in the same structure without that carrier. Not all of that study's levels are settled.", "These further numbers aren't settled. By HSE06's own states, at +4, +3, +2, +1, 0, −1, −2, −3 and −4, (+4/+2) lies 0.27 eV above the valence-band top, (+2/+1) lies 2.11 eV above the valence-band top, (+1/0) lies 2.26 eV above the valence-band top, (0/−3) lies 3.38 eV above the valence-band top and (−3/−4) lies 3.44 eV above the valence-band top."]}, "run_times": {"this_property": ["Our DFT code, r²SCAN single point (80 atoms, 3×3×3 k-mesh): 8 s on 16 vCPUs (AMD EPYC).", "Our DFT code, HSE06 single point (80 atoms, 2×2×2 k-mesh): 2.9 min on 16 vCPUs (AMD EPYC).", "Our DFT code, r²SCAN single point with band energies (80 atoms, 3×3×3 k-mesh, bands at 4 k-points): 12 s on 16 vCPUs (AMD EPYC).", "Our DFT code, r²SCAN DFPT Γ-point phonons, permittivity and Born charges with their ground state (80 atoms, 3×3×3 k-mesh, further k-points of its own for the field's response): 2.5 min on 16 vCPUs (AMD EPYC).", "pydefect, finite-size charge corrections, 86 runs: 2 to 4 s each on 4 vCPUs, summing to 3.7 min.", "Its runs, timed or not, include those on the perfect crystal, and the semilocal search for the defect's structures."]}}